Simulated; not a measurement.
{"series": "Guests in place of Co at the coincidence interface of Si-terminated CoSi2(111) with N-terminated WC-type TaN(0001)", "what_changes": "the guest", "about": "These values are gathered from the members' own records, and the series may have further members that aren't given here. A pair of members is compared in the methods that have both. The methods disagree on it if two put it in opposite orders, each by more than any stated margin, and it's otherwise too close to tell if one is within that margin. Signs are counted likewise. A percentage is null where the mean size is within the margin. Agreement between methods doesn't show that they're right.", "quantities": [{"quantity": "segregation energy, in eV: the guest's lowest form at the interface less its lowest in the bulk, so negative where it's bound", "methods_and_checks": [{"for": ["Mg in place of Co", "Al in place of Co", "Si in place of Co", "P in place of Co", "Cu in place of Co", "Mo in place of Co", "Ru in place of Co", "W in place of Co"], "about": "r²SCAN relaxations, from a learned potential's search, with the other methods as single points on those structures, scaled to their own lattices. They're at 0 K, with one guest in a small periodic cell. A guest is kept to its named sort of site, in the bulk too, though it may prefer another. In our tests on 6 cases at interfaces, twice the area moved the lowest segregation energy by 0.04 eV on average (8% of the mean size, and at most 0.11 eV), and the change in the work of separation by 0.07 eV on average (8% of the mean size, and at most 0.18 eV). Harder searches on other potentials found a form over 0.05 eV lower, in the bulk or at the interface, in none of 20 random cases, and on the faces in 4 of 20. None of those tests had a compound wire or SiO2. Too few measurements could be compared to pass or fail our segregation energies at interfaces. Against the only one, a loosely measured enthalpy at Al's interface with Al₂O₃, r²SCAN bound the guest too weakly, by 57% of the measured size."}, {"for": ["S in place of Co", "Cl in place of Co", "Ti in place of Co", "Ta in place of Co"], "about": "r²SCAN relaxations, from a learned potential's search, with the other methods as single points on those structures, scaled to their own lattices. They're at 0 K, with one guest in a small periodic cell. A guest is kept to its named sort of site, in the bulk too, though it may prefer another. In our tests on 6 cases at interfaces, twice the area moved the lowest segregation energy by 0.04 eV on average (8% of the mean size, and at most 0.11 eV), and the change in the work of separation by 0.07 eV on average (8% of the mean size, and at most 0.18 eV). Harder searches on other potentials found a form over 0.05 eV lower, in the bulk or at the interface, in none of 20 random cases, and on the faces in 4 of 20. None of those tests had a compound wire or SiO2. The perfect crystal's energy, from which a segregation energy counts, is corrected to a cell of 324 sites, by r²SCAN's change there, in every method. Too few measurements could be compared to pass or fail our segregation energies at interfaces. Against the only one, a loosely measured enthalpy at Al's interface with Al₂O₃, r²SCAN bound the guest too weakly, by 57% of the measured size."}, {"for": ["Mn in place of Co"], "about": "r²SCAN relaxations, from a learned potential's search, with the other methods as single points on those structures, scaled to their own lattices. They're at 0 K, with one guest in a small periodic cell. A guest is kept to its named sort of site, in the bulk too, though it may prefer another. In our tests on 6 cases at interfaces, twice the area moved the lowest segregation energy by 0.04 eV on average (8% of the mean size, and at most 0.11 eV), and the change in the work of separation by 0.07 eV on average (8% of the mean size, and at most 0.18 eV). Harder searches on other potentials found a form over 0.05 eV lower, in the bulk or at the interface, in none of 20 random cases, and on the faces in 4 of 20. None of those tests had a compound wire or SiO2. Too few measurements could be compared to pass or fail our segregation energies at interfaces. Against the only one, a loosely measured enthalpy at Al's interface with Al₂O₃, r²SCAN bound the guest too weakly, by 57% of the measured size."}], "members": [{"member": "Mg in place of Co", "note": "A form that counts at the interface moves three or more of the host's atoms by over 0.6 Å in this narrow cell, so its energy may depend on the coverage. ", "r²SCAN": -3.53, "PBEsol": -3.29, "RPBE": -3.3}, {"member": "Al in place of Co", "r²SCAN": -2.28, "PBEsol": -2.29, "RPBE": -2.13}, {"member": "Si in place of Co", "r²SCAN": -1.04, "PBEsol": -1.16, "RPBE": -1.01}, {"member": "P in place of Co", "r²SCAN": -0.51, "PBEsol": -0.5, "RPBE": -0.42}, {"member": "S in place of Co", "r²SCAN": -1.04, "PBEsol": -0.96, "RPBE": -0.9}, {"member": "Cl in place of Co", "r²SCAN": -1.5, "PBEsol": -1.43, "RPBE": -1.33}, {"member": "Ti in place of Co", "r²SCAN": -2.91, "PBEsol": -2.65, "RPBE": -2.58}, {"member": "Mn in place of Co", "r²SCAN": -1.2, "PBEsol": -1.5, "RPBE": -1.18}, {"member": "Cu in place of Co", "r²SCAN": -0.2, "PBEsol": -0.23, "RPBE": -0.31}, {"member": "Mo in place of Co", "r²SCAN": -2.2, "PBEsol": -2.07, "RPBE": -2.11}, {"member": "Ru in place of Co", "r²SCAN": -1.15, "PBEsol": -1.08, "RPBE": -1.02}, {"member": "Ta in place of Co", "note": "A form that counts at the interface moves three or more of the host's atoms by over 0.6 Å in this narrow cell, so its energy may depend on the coverage. ", "r²SCAN": -3.31, "PBEsol": -3.18, "RPBE": -2.97}, {"member": "W in place of Co", "r²SCAN": -2.53, "PBEsol": -2.44, "RPBE": -2.48}], "agreement": {"margin": 0.05, "PBEsol against r²SCAN": {"on_each_member's_sign": {"agree": 13, "disagree": 0}, "on_each_pair's_order": {"agree": 74, "disagree": 2, "too_close_to_tell": 2}, "mean_difference": 0.0477, "mean_absolute_difference_as_percent_of_the_mean_size": 6.6, "mean_absolute_difference_in_changes_between_members_as_percent_of_their_mean_size": 13.0}, "RPBE against r²SCAN": {"on_each_member's_sign": {"agree": 13, "disagree": 0}, "on_each_pair's_order": {"agree": 74, "disagree": 0, "too_close_to_tell": 4}, "mean_difference": 0.128, "mean_absolute_difference_as_percent_of_the_mean_size": 8.0, "mean_absolute_difference_in_changes_between_members_as_percent_of_their_mean_size": 11.3}}}, {"quantity": "change in the ideal work of separation, in eV for each guest, when the interface is parted into two free faces, with the guest on the face of the wire", "methods_and_checks": [{"for": ["Mg in place of Co", "Al in place of Co", "Si in place of Co", "P in place of Co", "S in place of Co", "Cl in place of Co", "Ti in place of Co", "Cu in place of Co", "Mo in place of Co", "Ru in place of Co", "Ta in place of Co", "W in place of Co"], "about": "r²SCAN relaxations, from a learned potential's search, with the other methods as single points on those structures, scaled to their own lattices. They're at 0 K, with one guest in a small periodic cell. A guest is kept to its named sort of site, in the bulk too, though it may prefer another. In our tests on 6 cases at interfaces, twice the area moved the lowest segregation energy by 0.04 eV on average (8% of the mean size, and at most 0.11 eV), and the change in the work of separation by 0.07 eV on average (8% of the mean size, and at most 0.18 eV). Harder searches on other potentials found a form over 0.05 eV lower, in the bulk or at the interface, in none of 20 random cases, and on the faces in 4 of 20. None of those tests had a compound wire or SiO2. This sort missed its lab check, of the sign of a guest's effect on adhesion. With the guest in the lowest form that counted on either face, r²SCAN (in some cases r²SCAN+rVV10) had the right sign in 12 of 13 cases where it lowers a measured adhesion, and in 6 of 11 where it raises one (3 of 11 before we found values on oxides' faces unsound, and stopped counting them). With the guest kept on the wire's face those were 9 of 13 and 9 of 11. Most of the measurements are loose, and a bare face can be far more reactive than a real one."}, {"for": ["Mn in place of Co"], "about": "r²SCAN relaxations, from a learned potential's search, with the other methods as single points on those structures, scaled to their own lattices. They're at 0 K, with one guest in a small periodic cell. A guest is kept to its named sort of site, in the bulk too, though it may prefer another. In our tests on 6 cases at interfaces, twice the area moved the lowest segregation energy by 0.04 eV on average (8% of the mean size, and at most 0.11 eV), and the change in the work of separation by 0.07 eV on average (8% of the mean size, and at most 0.18 eV). Harder searches on other potentials found a form over 0.05 eV lower, in the bulk or at the interface, in none of 20 random cases, and on the faces in 4 of 20. None of those tests had a compound wire or SiO2. This sort missed its lab check, of the sign of a guest's effect on adhesion. With the guest in the lowest form that counted on either face, r²SCAN (in some cases r²SCAN+rVV10) had the right sign in 12 of 13 cases where it lowers a measured adhesion, and in 6 of 11 where it raises one (3 of 11 before we found values on oxides' faces unsound, and stopped counting them). With the guest kept on the wire's face those were 9 of 13 and 9 of 11. Most of the measurements are loose, and a bare face can be far more reactive than a real one."}], "members": [{"member": "Mg in place of Co", "note": "A form that counts at the interface moves three or more of the host's atoms by over 0.6 Å in this narrow cell, so its energy may depend on the coverage. The clean CoSi2 parts more easily within itself, so this isn't where the joint would break, and its own atoms may also gain by staying on the other face. So its faces are metastable, and the value of a guest that disturbs them is unsure by up to about 1.6 eV.", "r²SCAN": 0.59, "PBEsol": 0.49, "RPBE": 0.71}, {"member": "Al in place of Co", "note": "The clean CoSi2 parts more easily within itself, so this isn't where the joint would break, and its own atoms may also gain by staying on the other face. So its faces are metastable, and the value of a guest that disturbs them is unsure by up to about 1.6 eV.", "r²SCAN": 0.47, "PBEsol": 0.52, "RPBE": 0.56}, {"member": "Si in place of Co", "note": "The clean CoSi2 parts more easily within itself, so this isn't where the joint would break, and its own atoms may also gain by staying on the other face. So its faces are metastable, and the value of a guest that disturbs them is unsure by up to about 1.6 eV.", "r²SCAN": -0.43, "PBEsol": -0.26, "RPBE": -0.27}, {"member": "P in place of Co", "note": "The clean CoSi2 parts more easily within itself, so this isn't where the joint would break, and its own atoms may also gain by staying on the other face. So its faces are metastable, and the value of a guest that disturbs them is unsure by up to about 1.6 eV.", "r²SCAN": -1.01, "PBEsol": -0.95, "RPBE": -0.94}, {"member": "S in place of Co", "note": "The clean CoSi2 parts more easily within itself, so this isn't where the joint would break, and its own atoms may also gain by staying on the other face. So its faces are metastable, and the value of a guest that disturbs them is unsure by up to about 1.6 eV.", "r²SCAN": -1.19, "PBEsol": -1.07, "RPBE": -1.2}, {"member": "Cl in place of Co", "note": "The clean CoSi2 parts more easily within itself, so this isn't where the joint would break, and its own atoms may also gain by staying on the other face. So its faces are metastable, and the value of a guest that disturbs them is unsure by up to about 1.6 eV.", "r²SCAN": -2.4, "PBEsol": -2.03, "RPBE": -2.34}, {"member": "Ti in place of Co", "note": "The clean CoSi2 parts more easily within itself, so this isn't where the joint would break, and its own atoms may also gain by staying on the other face. So its faces are metastable, and the value of a guest that disturbs them is unsure by up to about 1.6 eV.", "r²SCAN": 2.52, "PBEsol": 2.49, "RPBE": 2.34}, {"member": "Mn in place of Co", "note": "The clean CoSi2 parts more easily within itself, so this isn't where the joint would break, and its own atoms may also gain by staying on the other face. So its faces are metastable, and the value of a guest that disturbs them is unsure by up to about 1.6 eV.", "r²SCAN": 0.64, "PBEsol": 0.9, "RPBE": 0.87}, {"member": "Cu in place of Co", "note": "The clean CoSi2 parts more easily within itself, so this isn't where the joint would break, and its own atoms may also gain by staying on the other face. So its faces are metastable, and the value of a guest that disturbs them is unsure by up to about 1.6 eV.", "r²SCAN": -0.38, "PBEsol": -0.35, "RPBE": -0.25}, {"member": "Mo in place of Co", "note": "The clean CoSi2 parts more easily within itself, so this isn't where the joint would break, and its own atoms may also gain by staying on the other face. So its faces are metastable, and the value of a guest that disturbs them is unsure by up to about 1.6 eV.", "r²SCAN": 1.44, "PBEsol": 1.56, "RPBE": 1.57}, {"member": "Ru in place of Co", "note": "The clean CoSi2 parts more easily within itself, so this isn't where the joint would break, and its own atoms may also gain by staying on the other face. So its faces are metastable, and the value of a guest that disturbs them is unsure by up to about 1.6 eV.", "r²SCAN": 0.61, "PBEsol": 0.61, "RPBE": 0.6}, {"member": "Ta in place of Co", "note": "A form that counts at the interface moves three or more of the host's atoms by over 0.6 Å in this narrow cell, so its energy may depend on the coverage. The clean CoSi2 parts more easily within itself, so this isn't where the joint would break, and its own atoms may also gain by staying on the other face. So its faces are metastable, and the value of a guest that disturbs them is unsure by up to about 1.6 eV.", "r²SCAN": 2.41, "PBEsol": 2.46, "RPBE": 2.28}, {"member": "W in place of Co", "note": "The clean CoSi2 parts more easily within itself, so this isn't where the joint would break, and its own atoms may also gain by staying on the other face. So its faces are metastable, and the value of a guest that disturbs them is unsure by up to about 1.6 eV.", "r²SCAN": 1.7, "PBEsol": 1.82, "RPBE": 1.82}], "agreement": {"margin": 0.05, "PBEsol against r²SCAN": {"on_each_member's_sign": {"agree": 13, "disagree": 0}, "on_each_pair's_order": {"agree": 72, "disagree": 0, "too_close_to_tell": 6}, "mean_difference": 0.0938, "mean_absolute_difference_as_percent_of_the_mean_size": 9.4, "mean_absolute_difference_in_changes_between_members_as_percent_of_their_mean_size": 8.2}, "RPBE against r²SCAN": {"on_each_member's_sign": {"agree": 13, "disagree": 0}, "on_each_pair's_order": {"agree": 73, "disagree": 0, "too_close_to_tell": 5}, "mean_difference": 0.06, "mean_absolute_difference_as_percent_of_the_mean_size": 9.1, "mean_absolute_difference_in_changes_between_members_as_percent_of_their_mean_size": 7.6}}}, {"quantity": "change in the ideal work of separation, in eV for each guest, when the interface is parted into two free faces, with the guest on the face of the other material", "methods_and_checks": ["r²SCAN relaxations, from a learned potential's search, with the other methods as single points on those structures, scaled to their own lattices. They're at 0 K, with one guest in a small periodic cell. A guest is kept to its named sort of site, in the bulk too, though it may prefer another. In our tests on 6 cases at interfaces, twice the area moved the lowest segregation energy by 0.04 eV on average (8% of the mean size, and at most 0.11 eV), and the change in the work of separation by 0.07 eV on average (8% of the mean size, and at most 0.18 eV). Harder searches on other potentials found a form over 0.05 eV lower, in the bulk or at the interface, in none of 20 random cases, and on the faces in 4 of 20. None of those tests had a compound wire or SiO2. This sort missed its lab check, of the sign of a guest's effect on adhesion. With the guest in the lowest form that counted on either face, r²SCAN (in some cases r²SCAN+rVV10) had the right sign in 12 of 13 cases where it lowers a measured adhesion, and in 6 of 11 where it raises one (3 of 11 before we found values on oxides' faces unsound, and stopped counting them). With the guest kept on the wire's face those were 9 of 13 and 9 of 11. Most of the measurements are loose, and a bare face can be far more reactive than a real one."], "members": [{"member": "Mg in place of Co", "note": "A form that counts at the interface moves three or more of the host's atoms by over 0.6 Å in this narrow cell, so its energy may depend on the coverage. The clean CoSi2 parts more easily within itself, so this isn't where the joint would break, and its own atoms may also gain by staying on the other face. So its faces are metastable, and the value of a guest that disturbs them is unsure by up to about 1.6 eV.", "r²SCAN": -1.05, "PBEsol": -1.03, "RPBE": -0.56}, {"member": "Al in place of Co", "note": "The clean CoSi2 parts more easily within itself, so this isn't where the joint would break, and its own atoms may also gain by staying on the other face. So its faces are metastable, and the value of a guest that disturbs them is unsure by up to about 1.6 eV.", "r²SCAN": -0.98, "PBEsol": -0.83, "RPBE": -0.44}, {"member": "Si in place of Co", "note": "The clean CoSi2 parts more easily within itself, so this isn't where the joint would break, and its own atoms may also gain by staying on the other face. So its faces are metastable, and the value of a guest that disturbs them is unsure by up to about 1.6 eV.", "r²SCAN": -1.37, "PBEsol": -1.16, "RPBE": -0.85}, {"member": "Ti in place of Co", "note": "The clean CoSi2 parts more easily within itself, so this isn't where the joint would break, and its own atoms may also gain by staying on the other face. So its faces are metastable, and the value of a guest that disturbs them is unsure by up to about 1.6 eV.", "r²SCAN": -1.12, "PBEsol": -1.12, "RPBE": -0.75}, {"member": "Cu in place of Co", "note": "The clean CoSi2 parts more easily within itself, so this isn't where the joint would break, and its own atoms may also gain by staying on the other face. So its faces are metastable, and the value of a guest that disturbs them is unsure by up to about 1.6 eV.", "r²SCAN": 1.07, "PBEsol": 1.15, "RPBE": 1.2}, {"member": "Mo in place of Co", "note": "The clean CoSi2 parts more easily within itself, so this isn't where the joint would break, and its own atoms may also gain by staying on the other face. So its faces are metastable, and the value of a guest that disturbs them is unsure by up to about 1.6 eV.", "r²SCAN": 0.14, "PBEsol": 0.18, "RPBE": 0.52}, {"member": "Ru in place of Co", "note": "The clean CoSi2 parts more easily within itself, so this isn't where the joint would break, and its own atoms may also gain by staying on the other face. So its faces are metastable, and the value of a guest that disturbs them is unsure by up to about 1.6 eV.", "r²SCAN": 2.77, "PBEsol": 2.96, "RPBE": 2.9}, {"member": "Ta in place of Co", "note": "A form that counts at the interface moves three or more of the host's atoms by over 0.6 Å in this narrow cell, so its energy may depend on the coverage. The clean CoSi2 parts more easily within itself, so this isn't where the joint would break, and its own atoms may also gain by staying on the other face. So its faces are metastable, and the value of a guest that disturbs them is unsure by up to about 1.6 eV.", "r²SCAN": -0.27, "PBEsol": -0.21, "RPBE": 0.04}, {"member": "W in place of Co", "note": "The clean CoSi2 parts more easily within itself, so this isn't where the joint would break, and its own atoms may also gain by staying on the other face. So its faces are metastable, and the value of a guest that disturbs them is unsure by up to about 1.6 eV.", "r²SCAN": 0.37, "PBEsol": 0.51, "RPBE": 0.87}], "agreement": {"margin": 0.05, "all methods": {"on_each_member's_sign": {"agree": 8, "disagree": 0, "too_close_to_tell": 1}, "on_each_pair's_order": {"agree": 35, "disagree": 0, "too_close_to_tell": 1}}, "PBEsol against r²SCAN": {"on_each_member's_sign": {"agree": 9, "disagree": 0}, "on_each_pair's_order": {"agree": 35, "disagree": 0, "too_close_to_tell": 1}, "mean_difference": 0.0989, "mean_absolute_difference_as_percent_of_the_mean_size": 9.7, "mean_absolute_difference_in_changes_between_members_as_percent_of_their_mean_size": 6.1}, "RPBE against r²SCAN": {"on_each_member's_sign": {"agree": 8, "disagree": 0, "too_close_to_tell": 1}, "on_each_pair's_order": {"agree": 36, "disagree": 0}, "mean_difference": 0.374, "mean_absolute_difference_as_percent_of_the_mean_size": 36.9, "mean_absolute_difference_in_changes_between_members_as_percent_of_their_mean_size": 12.2}}}]}